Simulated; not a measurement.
{"formula": "RbTl2CaCl5", "space_group": "Immm", "property": "electric field gradients and quadrupole couplings", "method": {"name": "r²SCAN+rVV10", "program": "dft", "known_error": "In our tests on 74 crystals, 83 quadrupole couplings of various elements lay typically 10% from the measured ones, and within 25% four times in five, though small ones can be far off."}, "notes": ["The gradients are for atoms at rest. Vzz is the tensor's principal value of largest size. A coupling is the size of eQVzz/h, for the isotope's tabulated quadrupole moment Q (Stone, IAEA, INDC(NDS)-0833, 2021). A site's number counts its element's sites in the structure's order.", "Spin–orbit coupling is left out, which can move the gradients at and beside Tl. In our tests it moved some heavy elements' by next to nothing, and Bi's in Bi₂Se₃ by over half.", "We haven't compared a gradient at Tl with measurement, so the known error doesn't cover it.", "The remaining notes are on the crystal's structure and ground state.", "Without spin–orbit coupling, the gap in r²SCAN+rVV10 of a halide of Tl or Pb is typically about 10% too narrow.", "With spin–orbit coupling a gap in r²SCAN+rVV10 is usually too narrow, so it needn't be nearer the real one than the gap without."], "caution": "Some of these results are doubtful; see the notes after them.", "values": {"sites": {"Rb": {"Vzz_1e21_V_per_m2": 1.67, "asymmetry": 0.93, "isotope": "87Rb", "quadrupole_coupling_size_MHz": 5.38, "highest_NQR_line_MHz": 3.05}, "Tl": {"Vzz_1e21_V_per_m2": -8.43, "asymmetry": 0.55}, "Ca": {"Vzz_1e21_V_per_m2": -0.86, "asymmetry": 0.8, "isotope": "43Ca", "quadrupole_coupling_size_MHz": 0.851, "highest_NQR_line_MHz": 0.17}, "Cl1": {"Vzz_1e21_V_per_m2": -0.9, "asymmetry": 0.67, "Vzz_axis": "along b", "isotope": "35Cl", "quadrupole_coupling_size_MHz": 1.78, "highest_NQR_line_MHz": 0.951}, "Cl2": {"Vzz_1e21_V_per_m2": -2.15, "asymmetry": 0.73, "Vzz_axis": "at 70° to its shortest bond (to Ca)", "isotope": "35Cl", "quadrupole_coupling_size_MHz": 4.25, "highest_NQR_line_MHz": 2.31}}}, "structure": {"cell": {"a": 5.167, "b": 7.39, "c": 15.28}, "sites": [["Rb", "2a", 0, 0, 0], ["Tl", "4j", 0.5, 0, 0.2906], ["Ca", "2c", 0.5, 0.5, 0], ["Cl", "2d", 0.5, 0, 0.5], ["Cl", "8l", 0, 0.2532, 0.3721]], "relaxed_in": "r²SCAN+rVV10", "starting_structure": "a calculated one from the Alexandria database"}, "ground_state": {"method": "r²SCAN+rVV10", "program": "dft", "energy_above_hull_meV_per_atom": 66, "magnetic_order": "none"}, "notes_on_the_results": {"notes": ["By Löwdin's projections, Cl1's p orbital along the axis of Vzz holds 1.89 electrons, and the two across it 1.81 each on average; Cl2's p orbital along the axis of Vzz holds 1.88 electrons, and the two across it 1.84 each on average. These counts move charge from anions to cations, so they compare only between sites with like neighbours, and to about 0.03 electron. In our tests an imbalance of under 0.2 electron followed the gradient poorly.", "Where the asymmetry is near 1, Vzz's sign and axis say little."]}, "run_times": {"this_property": ["r²SCAN+rVV10 single point with electric field gradients (9 atoms, 135 k-points): 26 s on 4 vCPUs (Intel Xeon).", "r²SCAN+rVV10 single point (9 atoms, 135 k-points): 41 s on 4 vCPUs (Intel Xeon).", "Together these used 4.5 vCPU-minutes."]}}